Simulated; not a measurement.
{"reaction": "SeF2 → SeF + F", "what": "Loss of F from selenium difluoride as a radical, in the gas", "about": "Each species is calculated as one uncharged molecule in vacuum, in its lowest form found, whatever its form in a real solid, liquid or vapour. Molecules are chosen to fill series, and some have never been made.", "series": ["Loss of F from MF2 as a radical, in the gas", "Loss of X from SeX2 as a radical, in the gas", "Loss of F from SeFZ as a radical, in the gas"], "method": {"program": "The DFT code, in Gaussian basis sets, with all electrons and scalar relativity (X2C).", "structures": "Shapes, conformers and spins were searched with the learned potential OrbMol-v2. The lowest few of each spin were then relaxed in PBE0-D3(BJ), which also gave the harmonic vibrations. That used x2c-TZVPPall on C and H, and the energies' basis on other atoms.", "energies": "Single points on those structures, each with a search for lower electronic states, in x2c-TZVPPall (quadruple zeta from K on) with added diffuse functions, and with no counterpoise correction. Open shells are unrestricted, and so is a singlet where that lowers it. Each species has the spin that is lowest in ωB97M-V, which is the main method. ωB97M(2) is a double hybrid.", "CCSD(T)": "On restricted Hartree–Fock orbitals, in x2c-TZVPPall, plus MP2's change on going to x2c-QZVPPall with added diffuse functions. Hf to Hg instead have cc-pwCVTZ-PP and cc-pwCVQZ-PP, with core potentials. The valence is correlated, with any shells just under it, and the rest is frozen. It isn't extrapolated to a complete basis.", "thermal_terms": "An ideal gas at 1 bar, of rigid rotors with PBE0-D3(BJ)'s unscaled harmonic vibrations. The entropy of modes under about 100 cm⁻¹ is damped by Grimme's formula. Only one conformer counts, so entropies and free energies of floppy molecules are rough. All the methods share these terms, and the spin–orbit shift.", "charges_and_bond_orders": "Intrinsic charges and spin populations come from the DFT code's own form of intrinsic atomic orbitals, and bond orders are Wiberg–Mayer indices in similar orbitals.", "spin_orbit_coupling": "Only degenerate radicals' first-order lowering is counted, from their PBE0 orbitals, or for a free atom from the DFT code's built-in PBE atom."}, "check_against_measurements": "On 36 measured main-group bond enthalpies (nearly all to H, halogens or alkyls, and none of them to Ga or In), ωB97M-V is off by a mean of 10 kJ/mol (3.1%), and passes the marks that were set beforehand. Its changes between like molecules are 18% off, and 40 of the 40 clear ones have the right sign. The other methods' mean errors are PBE0-D3(BJ) 4.7% on 39, r²SCAN-D4 5.4% on 39, ωB97M(2) 3.3%, CCSD(T) 3.3% on 38. Cases that the two ωB97M functionals were probably fitted to don't count for those.", "check_of_the_search": "Of 139 random reactions that were searched again, with 2.5 times the effort and other random starts, 0 of 263 species and 2 of 32 saddles came out over 4 kJ/mol lower. The largest fall in a barrier was 41 kJ/mol (13%). The reaction enthalpies moved by a mean of 0.1 kJ/mol (0.04%). That leaves out 1 whose repeat hadn't ended.", "products_less_reactants": {"enthalpy_at_298_K_kJ_per_mol": {"ωB97M-V": 347.5, "PBE0-D3(BJ)": 341.3, "r²SCAN-D4": 350.3, "ωB97M(2)": 349.0, "CCSD(T)": 340.4}, "agreement": "The 5 values agree on its sign. They span 10 kJ/mol, or 3% of ωB97M-V's.", "its_parts_kJ_per_mol": {"ωB97M-V electronic energy": 361.9, "spin–orbit shift": -12.4, "PBE0-D3(BJ) zero-point energy": -5.8, "heating to 298 K": 3.8}, "PBE0-D3(BJ)_entropy_at_298_K_J_per_mol_K": 121, "ωB97M-V_Gibbs_energy_at_1_bar_kJ_per_mol": {"298 K": 311, "500 K": 286, "700 K": 261}, "D3(BJ)_dispersion's_part_of_PBE0's_value_kJ_per_mol": 1.4}, "the_broken_bond_in_PBE0-D3(BJ)": {"ligand": "F", "distances_Å": {"Se–F": 1.73}, "bond_order": 0.78, "relaxed_force_constant_N_per_m": 444, "ligand's_intrinsic_charge_e": -0.46, "ligand's_Bader_charge_e": -0.6, "electronic_energy_to_part_the_unrelaxed_fragments_kJ_per_mol": 356, "their_relaxation_afterwards_kJ_per_mol": {"the rest": 0, "the ligand": 0}}, "ceilings_on_the_rate": {"method": "A rough ceiling, as no path was searched: the equilibrium constant, times the rate at which the two products would rejoin if every collision of hard spheres 5 Å across did so, and at most kT/h. A barrier to rejoining, a change of spin or the need to line up makes the real rate lower, perhaps by powers of ten. It's the forward rate alone, in the high-pressure limit, so a small molecule at a reactor's pressure can be far slower, and a surface far faster. The rates aren't checked against measurements, and an error of 10 kJ/mol changes one 8-fold at 300 °C. The methods share their entropies, whose error can be tenfold too, and isn't in the spread.", "200 °C": {"log10_of_the_rate_per_s": {"ωB97M-V": -22.0, "PBE0-D3(BJ)": -21.3, "r²SCAN-D4": -22.3, "ωB97M(2)": -22.2, "CCSD(T)": -21.2}, "spread_across_methods_in_powers_of_ten": 1.1, "in_ωB97M-V": {"set_by": "the products' parting", "ΔH_kJ_per_mol": 349, "log10_of_the_prefactor_of_exp(−ΔH/RT)_per_s": 16.5}}, "300 °C": {"log10_of_the_rate_per_s": {"ωB97M-V": -15.3, "PBE0-D3(BJ)": -14.8, "r²SCAN-D4": -15.6, "ωB97M(2)": -15.5, "CCSD(T)": -14.7}, "spread_across_methods_in_powers_of_ten": 0.9, "in_ωB97M-V": {"set_by": "the products' parting", "ΔH_kJ_per_mol": 349, "log10_of_the_prefactor_of_exp(−ΔH/RT)_per_s": 16.5}}, "400 °C": {"log10_of_the_rate_per_s": {"ωB97M-V": -10.6, "PBE0-D3(BJ)": -10.1, "r²SCAN-D4": -10.8, "ωB97M(2)": -10.7, "CCSD(T)": -10.1}, "spread_across_methods_in_powers_of_ten": 0.8, "in_ωB97M-V": {"set_by": "the products' parting", "ΔH_kJ_per_mol": 350, "log10_of_the_prefactor_of_exp(−ΔH/RT)_per_s": 16.5}}}, "species": [{"species": "SeF2", "name": "selenium difluoride", "formula": "F2Se", "spin": "singlet", "starts_relaxed": {"by the learned potential": 8, "by DFT, until clearly higher": 3}, "in_PBE0-D3(BJ)": {"bonds_to_the_centre": [{"ligand": "F", "count": 2, "distances_Å": {"Se–F": 1.73}, "bond_order": 0.78, "relaxed_force_constant_N_per_m": 444, "ligand's_intrinsic_charge_e": -0.46}], "angles_degrees": {"F–Se–F": [97]}, "centre's_charge_e": {"intrinsic": 0.93, "Bader": 1.21}, "dipole_moment_D": 1.94, "highest_filled_level_eV": -7.19, "orbital_gap_eV": 4.81, "zero_point_energy_kJ_per_mol": 10.0, "entropy_at_298_K_J_per_mol_K": 271, "strongest_harmonic_infrared_bands_[cm⁻¹,km/mol]": [[265, 4], [688, 103], [719, 56]], "atoms_Å": "Se 0.000 0.000 0.000; F -1.313 -0.643 -0.924; F -0.797 1.451 0.500"}}, {"species": "SeF", "name": "selenium monofluoride", "formula": "FSe", "spin": "doublet", "⟨S²⟩_in_ωB97M-V": 0.753, "starts_relaxed": {"by the learned potential": 8, "by DFT, until clearly higher": 1}, "in_PBE0-D3(BJ)": {"bonds_to_the_centre": [{"ligand": "F", "count": 1, "distances_Å": {"Se–F": 1.737}, "bond_order": 0.87, "relaxed_force_constant_N_per_m": 450, "ligand's_intrinsic_charge_e": -0.44}], "centre's_charge_e": {"intrinsic": 0.44, "Bader": 0.59}, "centre's_intrinsic_spin_population": 0.93, "dipole_moment_D": 1.42, "highest_filled_level_eV": -7.0, "orbital_gap_eV": 2.57, "zero_point_energy_kJ_per_mol": 4.2, "entropy_at_298_K_J_per_mol_K": 234, "strongest_harmonic_infrared_bands_[cm⁻¹,km/mol]": [[706, 71]], "atoms_Å": "Se 0.000 0.000 0.000; F -1.455 0.218 0.924"}}, {"species": "F", "name": "fluorine atom", "formula": "F", "smiles": "[F]", "spin": "doublet", "⟨S²⟩_in_ωB97M-V": 0.752}], "run_times": ["search over shapes, conformers and spins, with the learned potential OrbMol-v2, 2 runs (2 to 3 atoms): 11 s each on 4 vCPUs (Intel Xeon).", "PBE0-D3(BJ) relaxations and vibrations, in the DFT code, 3 runs (1 to 3 atoms): 4 to 52 s each on 4 vCPUs (AMD EPYC).", "single points in four functionals, with PBE0's charges and bond orders, in the DFT code, 3 runs (1 to 3 atoms): 3 to 50 s each on 4 vCPUs (AMD EPYC).", "CCSD(T) in a triple-zeta basis, and MP2 in a quadruple-zeta one, in the DFT code, 3 runs (1 to 3 atoms): 4 to 13 s each on 4 vCPUs (AMD EPYC).", "PBE0-D3(BJ) single points of the two unrelaxed fragments, in the DFT code (2 atoms): 10 s on 4 vCPUs (AMD EPYC)."]}